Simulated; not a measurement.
{"formula": "Ga2O3", "space_group": "R3m", "property": "Bader charges", "method": {"name": "r²SCAN, with Bader's analysis of the density", "program": "our DFT code", "known_error": "In our tests on over 100 crystals, our DFT code's and VASP's mean charges of an element differed by 0.01 e in the median, and by about 0.3 e at most, in perchlorates, where our DFT code's match a calculation with all the electrons."}, "notes": ["A Bader charge is not an oxidation state: in a salt it's usually smaller, and in an alloy it also counts how the atoms share the space.", "Our own script averages the atoms' charges, and gives any maximum of the density on a bond between two like atoms of a non-metal or metalloid to those atoms.", "The remaining notes are on the crystal's structure and ground state.", "The gap in r²SCAN is typically 20 to 30% too narrow, by our tests."], "caution": "The crystal's structure or ground state is in some doubt; see the notes after the results.", "values": {"mean_charges_e": {"Ga": 1.98, "O": -1.32}, "mean_basin_volumes_Å3": {"Ga": 7.6, "O": 11.9}}, "structure": {"cell": {"a": 3.141, "c": 17.895}, "sites": [["Ga", "3a", 0, 0, 0], ["Ga", "3a", 0, 0, 0.5002], ["O", "3a", 0, 0, 0.1117], ["O", "3a", 0, 0, 0.6648], ["O", "3a", 0, 0, 0.8861]], "relaxed_in": "r²SCAN", "starting_structure": "a calculated one from the Alexandria database"}, "ground_state": {"method": "r²SCAN", "program": "our DFT code", "energy_above_hull_meV_per_atom": 87, "magnetic_order": "none"}, "notes_on_the_results": {"notes": ["The remaining notes are on the crystal's structure and ground state.", "The crystal lies 87 meV per atom above another structure of this formula, a measured one (COD 2004987) in space group C2/m."]}, "run_times": {"this_property": ["Our DFT code, r²SCAN single point with Bader charges (5 atoms, 864 k-points): 7 s on 4 vCPUs (AMD EPYC)."]}}